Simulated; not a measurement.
{"property": "core-level binding energies and their shifts (XPS)", "surface": "amorphous Al₂O₃ with 7.2 F per nm²", "species": "SiH2Cl2 (dichlorosilane), adsorbed whole. 1 of its Cl is bonded to 1 Al of the surface.", "structure_from": "r²SCAN+rVV10 in our DFT code relaxed it, after a search with a learned potential. It's the lowest structure found in which the adsorbate stays whole, and its reactions, which may lead lower, weren't searched for. In that functional it lies at -0.73 eV from the clean slab and the free adsorbate.", "series": ["Core levels after adsorption of the chlorosilanes on amorphous Al₂O₃ with 7.2 F per nm², changing the number of Cl", "Core levels after adsorption of the disubstituted silanes, SiH2X2, on amorphous Al₂O₃ with 7.2 F per nm², changing the group X", "Core levels after adsorption of SiH2Cl2 on amorphous Al₂O₃, changing how the surface is ended"], "slab": "The slab was cut from a glass that the learned potential PET-MAD-S 1.6 quenched from the melt, and that r²SCAN+rVV10 relaxed to zero stress. Its lower part is held, and carries three split water molecules. That potential placed the water, and annealed the slab, and r²SCAN+rVV10 then chose among several forms. The top's F atoms took the places of the hydroxyls from four split water molecules. Here its cell has 36 Al, 53 O, 8 F, 8 H, Si and 2 Cl in all, on 1.11 nm², which makes 0.90 of the added species per nm². This is one patch of 1.1 nm² of one glass, whose sites differ from each other and from other patches'. The clean face is metastable, as a rearranged form of a slab of 103 atoms lies about 1.2 eV lower in r²SCAN+rVV10.", "definition": "A binding energy is the energy that takes one electron out of that atom's core shell, with the other electrons relaxed and the nuclei held, as in the main line of an X-ray photoelectron spectrum (XPS). It counts from the clean face's vacuum level, with the substrate's own lines held where they are on the clean face, as spectra are aligned in practice. A measured spectrum counts from the sample's Fermi level, and so lies several eV lower, so it's the distances between the lines here, the substrate's included, that compare with one. A shift is this line less the other, so that a positive one is a higher binding energy. Its initial-state part is the change in the depth of the shell's Kohn–Sham level without a hole, and its final-state part is the rest, which is negative where the hole is better screened. Satellites, multiplets and vibrations are left out.", "method": "Plane-wave PAW DFT in VASP 6.6.1, in r²SCAN, HSE06 and PBEsol, all on that one structure, with a cutoff of 450 eV, real-space projectors, Gaussian smearing of 0.05 eV, the Γ point, and the Coulomb kernel cut off across the vacuum. The PAW files are Al_GW, O, F, H, Si_GW and Cl_GW. Each energy is the difference of two self-consistent total energies, with and without the hole (ΔSCF). The hole is spherical and has no spin, and the rest of the core is frozen. The runs have no spin. The electron leaves the slab. Our own classical correction turns the thin slab, with a hole in every cell, into a thick solid with one hole. It treats the hole as a charge in a layered dielectric (after Komsa and Pasquarello, Phys. Rev. Lett. 110, 095505, 2013), whose permittivity is the slab's own answer to a field in r²SCAN. With a hole the bands' fillings are held, with few or no empty bands, so VASP's warnings of too few bands and of their order are expected. The energy is minimised until a step gains under 3 meV, or for at most 16 steps (twice, if those still gain over 30), in PBEsol from the ground state's orbitals, and then in each other functional from the last one's. That aims at the state which grows out of the ground state, though where the hole pulls an empty level down, electrons can drift into it. Charges are Bader's, from critic2, and count the hole's own. They're only a rough guide to a shift, since a hole makes its atom's basin swell, and the border between two atoms of one element moves easily. So a species' gain of Bader electrons overstates what the hole draws from the slab, most of all where its atom is bonded to the surface. A bond here is a distance within about 0.4 Å of the sum of two covalent radii.", "scale": "The calculation gives only differences, so each functional is made to match one measured line of each element, which no shift depends on: Si 2p3/2 at 107.1 eV in SiH4 gas (our estimate from the 107.3 eV that Ozaki et al., 2016 give for Si 2p, which we take for the doublet's centre); Cl 2p3/2 at 207.39 eV in HCl gas (as given by Beach, 1985); Al 2p3/2 at 72.7 eV from the Fermi level in aluminium (as given by Preobrajenski et al., 2021), with HSE06 made to match r²SCAN on AlCl3 gas instead; O 1s at 539.9 eV in H2O gas (as given by Ozaki et al., 2016). ", "known_errors": "Our lab check was on OH, water and small molecules on oxides, half of them on TiO₂. r²SCAN missed 14 measured shifts between two lines of one element in one sample by 0.30 eV on average, or 11% of their mean size (HSE06 by 0.31 eV and PBEsol by 0.29 eV), and by 1.1 at most, and had the right sign in 14 of the 14 of 0.2 eV or more. It missed 4 distances between lines of unlike elements by 0.34 eV on average, or 0.16% (HSE06 by 0.26 eV and PBEsol by 0.53 eV), and by 0.5 at most. That met our own marks. It had no case like this one, with such a species on this sort of substrate, so these values' errors may be larger. The scale of Al is set in a metallic crystal, and carries over to other materials less well. On such scales r²SCAN's binding energies of gases were off from measurements by -0.1 to +0.1 eV for Sn, -1.2 to -0.3 eV for Ti, -1.1 to -0.3 eV for Cr, +0.3 to +0.4 eV for Fe and +0.2 to +0.9 eV for Co (at most 0.3%), and no other element was tested. A distance between such a line and another element's has that error too, and shifts between like compounds should be surer. On the molecules by which we chose the PAW files, r²SCAN's shifts differed on average from those of all-electron PySCF, whose whole core relaxes, by 0.18 eV for Si (7%; 6 molecules; 0.11 eV in the final-state part alone), 0.09 eV for Cl (3%; 7 molecules; 0.03 eV in the final-state part alone), 0.15 eV for Al (6%; 6 molecules; 0.09 eV in the final-state part alone) and 0.03 eV for O (2%; 8 molecules; 0.05 eV in the final-state part alone). In tests on a few insulators and semiconductors, a line moved by 0.03 eV on average and 0.16 at most with the holes twice as far apart, at the same coverage (21 holes, in PBEsol); by 0.03 eV on average and 0.10 at most with a thicker slab (9 holes, in PBEsol); by 0.01 eV on average and 0.08 at most with a finer k-mesh (15 holes, in PBEsol); by 0.03 eV on average and 0.13 at most with a cutoff of 600 eV and exact projectors (9 holes, in r²SCAN). Between our thin slabs of one compound, the distance of the substrate's own lines from each other varies by up to about 0.4 eV (0.7 in SrTiO₃). No shift of a surface species from a free molecule was checked against measurements, and such a one also has the error of the face's vacuum level. The lines are for this coverage, and include the field of the species in the other cells. In three PBEsol tests outside metals, a quarter of the coverage moved a line by 0.14 to 0.37 eV, or 14 to 27% of the species' change to the vacuum level. A line also depends on its structure: bonds 0.02 Å shorter moved one molecule's Hf 4f by 0.22 eV.", "substrate": {"about": "Its own lines are of a hole on one atom near the clean slab's middle, which is only 5 Å under its outermost atoms, moved by their initial-state shifts to the mean of that element's atoms there.", "binding_energy_eV": {"Al 2p3/2": {"r²SCAN": 81.18, "HSE06": 81.2, "PBEsol": 80.92}, "O 1s": {"r²SCAN": 537.72, "HSE06": 537.72, "PBEsol": 537.74}}, "standard_deviation_of_those_atoms'_levels_in_r²SCAN_eV": {"Al": 0.41, "O": 0.36}, "electronic_permittivity_in_the_slab's_middle_in_r²SCAN": 2.7, "change_of_the_vacuum_level_from_the_clean_face's_in_r²SCAN_eV": -0.41}, "lines": [{"line": "Si 2p3/2", "atom": "Si1", "which_is": "Si in SiH2Cl2, bonded to 2 H and 2 Cl", "atoms_like_it_with_itself": 1, "bond_lengths_ang": {"H": [1.46, 1.46], "Cl": [2.03, 2.13]}, "height_over_the_clean_face's_outermost_heavy_atom_ang": 1.2, "binding_energy_eV": {"r²SCAN": 108.91, "HSE06": 108.98, "PBEsol": 108.75}, "shifts": [{"from": "free SiH2Cl2's Si bonded to 2 H and 2 Cl", "eV": {"r²SCAN": 0.07, "HSE06": 0.1, "PBEsol": 0.01}, "initial-state_part_in_r²SCAN_eV": 0.9, "final-state_part_in_r²SCAN_eV": -0.83}], "in_r²SCAN": {"bader_charge_without_and_with_the_hole_e": [2.73, 1.97], "species'_gain_of_bader_electrons_with_the_hole": 0.09, "correction_for_the_hole's_images_already_included_eV": 3.2}}, {"line": "Cl 2p3/2", "atom": "Cl2", "which_is": "Cl in SiH2Cl2, bonded to Si, and to Al of the surface", "atoms_like_it_with_itself": 1, "bond_lengths_ang": {"Si": [2.13], "surface Al": [2.52]}, "height_over_the_clean_face's_outermost_heavy_atom_ang": 0.6, "binding_energy_eV": {"r²SCAN": 206.86, "HSE06": 206.86, "PBEsol": 206.78}, "shifts": [{"from": "free SiH2Cl2's Cl bonded to Si", "eV": {"r²SCAN": 0.41, "HSE06": 0.42, "PBEsol": 0.32}, "initial-state_part_in_r²SCAN_eV": 1.49, "final-state_part_in_r²SCAN_eV": -1.08}], "in_r²SCAN": {"bader_charge_without_and_with_the_hole_e": [-0.77, -0.01], "species'_gain_of_bader_electrons_with_the_hole": 0.1, "correction_for_the_hole's_images_already_included_eV": 3.11}}, {"line": "Cl 2p3/2", "atom": "Cl3", "which_is": "Cl in SiH2Cl2, bonded to Si", "atoms_like_it_with_itself": 1, "bond_lengths_ang": {"Si": [2.03]}, "height_over_the_clean_face's_outermost_heavy_atom_ang": 3.0, "binding_energy_eV": {"r²SCAN": 206.57, "HSE06": 206.57, "PBEsol": 206.51}, "shifts": [{"from": "free SiH2Cl2's Cl bonded to Si", "eV": {"r²SCAN": 0.12, "HSE06": 0.14, "PBEsol": 0.06}, "initial-state_part_in_r²SCAN_eV": 0.83, "final-state_part_in_r²SCAN_eV": -0.71}], "in_r²SCAN": {"bader_charge_without_and_with_the_hole_e": [-0.74, 0.05], "species'_gain_of_bader_electrons_with_the_hole": 0.07, "correction_for_the_hole's_images_already_included_eV": 3.34}}, {"line": "Al 2p3/2", "atom": "Al4", "which_is": "surface Al bonded to F and 4 O, and to Cl of the species", "atoms_like_it_with_itself": 1, "bond_lengths_ang": {"F": [1.81], "O": [1.82, 1.87, 1.91, 2.01], "species Cl": [2.52]}, "height_over_the_clean_face's_outermost_heavy_atom_ang": -1.8, "binding_energy_eV": {"r²SCAN": 81.92, "HSE06": 81.91, "PBEsol": 81.56}, "shifts": [{"from": "the substrate's own line", "eV": {"r²SCAN": 0.74, "HSE06": 0.71, "PBEsol": 0.64}, "initial-state_part_in_r²SCAN_eV": 0.7, "final-state_part_in_r²SCAN_eV": 0.04}], "in_r²SCAN": {"bader_charge_without_and_with_the_hole_e": [2.52, 2.92], "correction_for_the_hole's_images_already_included_eV": 2.8}}], "agreement_of_the_functionals": {"shifts_whose_sign_they_agree_on": 2, "shifts_whose_sign_they_disagree_on": 0, "other_shifts_within_0.1_eV_of_zero_in_one_or_more": 2, "their_mean_span": "0.09 eV, or 27% of the shifts' mean size"}, "clean_face's_top_atoms'_binding_energies_in_r²SCAN_eV": ["Al bonded to 2 F and 2 O, 1.0 Å deep: 81.18", "Al bonded to 2 F and 2 O, 2.4 Å deep: 81.94", "Al bonded to 2 F and 3 O, 1.5 Å deep: 81.08", "Al bonded to F and 4 O, 2.0 Å deep: 82.10", "Al bonded to 4 O and 2 F, 2.7 Å deep: 81.97", "Al bonded to 4 O, 2.9 Å deep: 80.53", "Al bonded to 4 O, 2.7 Å deep: 81.53"], "structure": {"about": "In Å, with z along the outward normal. The atoms with lines are numbered, and the rest of the species and the slab's nearest atoms follow.", "cell_ang": [[10.363, 0.0, 0.0], [-0.074, 10.699, 0.0], [0.0, 0.0, 25.0]], "atoms": ["Si1 0.00 0.00 0.00", "Cl2 -0.16 -2.05 -0.58", "Cl3 -0.83 0.11 1.85", "Al4 0.50 -2.05 -3.01", "H -0.83 0.71 -0.97", "H 1.44 0.26 0.07", "F 1.82 -0.95 -2.44", "O -1.00 -3.04 -3.32", "O 1.56 -3.59 -2.91", "O -0.69 -0.63 -3.49", "O 1.44 -1.78 -4.77", "F 1.10 2.23 -1.54", "Al -2.04 -1.74 -3.92", "Al 2.38 -3.41 -4.59", "Al 2.80 -0.72 -3.95", "Al -0.54 -4.52 -4.12", "O -0.56 2.31 -3.60", "Al -0.12 0.80 -4.34", "O 0.88 -4.44 -5.19", "O 3.74 -2.25 -3.82", "O 1.67 0.83 -4.35", "F -3.74 1.61 -2.64", "Al 0.68 3.43 -2.64", "Al 2.25 -5.05 -2.15"]}, "run_times": ["the ground state of a slab in VASP, in PBEsol and then r²SCAN and then HSE06, with its answer to a field (108 atoms): 933 s on 16 vCPUs (AMD EPYC).", "a core hole of a slab in VASP, in PBEsol and then r²SCAN and then HSE06, 4 runs (108 atoms): 294 to 472 s each on 16 vCPUs (AMD EPYC, Intel Xeon)."]}